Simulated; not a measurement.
{"formula": "K2NiI4", "space_group": "P-1", "property": "relaxed structure and formation energy", "method": {"name": "r²SCAN+U+rVV10 (U = 2.4 eV on Ni)", "program": "our DFT code", "known_error": "On oxides and halides with a U in our tests, it missed measured formation enthalpies by 0.03 eV per atom and volumes by 2% on average. Its competing phases and elements may have used any of our builds. Put on one zero, their energies agreed within 0.13 meV per atom in nine of ten, but about one magnetic run in fifty ended in another state."}, "notes": ["A learned potential took the relaxation's first steps, and DFT finished it. No distortion of lower symmetry was looked for, except any that an order of spins or orbitals brings, so the crystal may be unstable against one.", "The values with spin–orbit coupling rest on a further run, with no atom moved and the spins started along c. All the others leave it out. In our tests on six compounds, our DFT code and VASP differed by 0.01 eV per atom on average in the coupling's effect on the formation energy.", "The hull is built from a list of measured and predicted phases of these elements, in the same method. Most of those were relaxed by a learned potential and then loosely by DFT, which in a few left the potential's cell as it was.", "The energies of the metals with a U, and of O₂, F₂ and Cl₂, each have a shift that is fitted to measured formation enthalpies.", "A label such as K1 counts that element's sites, in the structure's order.", "The formation energy is relative to bcc K, Ni's fitted energy and solid I₂.", "Its gap is called direct or indirect in the zone of the magnetic cell, which is twice as large as the crystal's primitive cell and folds its bands.", "In our tests on five chlorides and bromides, the gap in r²SCAN with a U was up to 1.5 eV too narrow.", "With spin–orbit coupling a gap in r²SCAN+U+rVV10 is usually too narrow, so it needn't be nearer the real one than the gap without.", "r²SCAN+U+rVV10 can choose the wrong magnetic order, or give one to a crystal that really has none."], "caution": "Some of these results are doubtful; see the notes after them.", "structure": {"cell": {"a": 7.564, "b": 7.89, "c": 9.696, "alpha": 89.96, "beta": 70.99, "gamma": 89.54}, "sites": [["K", "2i", 0.2176, 0.2325, 0.4462], ["K", "2i", 0.2541, 0.2641, 0.9352], ["Ni", "2i", 0.2368, 0.7494, 0.6942], ["I", "2i", 0.0014, 0.0001, 0.7668], ["I", "2i", 0.0039, 0.4999, 0.7473], ["I", "2i", 0.3965, 0.7622, 0.4143], ["I", "2i", 0.4083, 0.7349, 0.8852]], "relaxed_in": "r²SCAN+U+rVV10 (U = 2.4 eV on Ni)", "before_relaxation": {"source": "a guess, made by putting other elements into another crystal's structure, and relaxing or resizing it with learned potentials", "space_group": "P2_1/m", "cell": {"a": 7.82, "b": 8.137, "c": 9.771, "beta": 108.32}, "sites": [["K", "2e", 0.2238, 0.25, 0.0561], ["K", "2e", 0.2514, 0.25, 0.5604], ["Ni", "2e", 0.7669, 0.25, 0.195], ["I", "2e", 0.5951, 0.25, 0.3814], ["I", "2e", 0.6071, 0.25, 0.9213], ["I", "4f", 0.0106, 0.5046, 0.7456]]}}, "values": {"formation_energy_eV_per_atom": -1.039, "energy_above_hull_meV_per_atom": 50, "band_gap_eV": 1.81, "gap_is_direct": false, "least_direct_gap_eV": 1.87, "density_g_per_cm3": 3.91, "volume_Å3_per_atom": 39.08, "magnetic_order": "antiferromagnetic", "kind_of_order_is_decided_in_this_method": true, "net_moment_μB_per_formula_unit": 0.0, "formation_energy_with_spin_orbit_eV_per_atom": -1.025, "band_gap_with_spin_orbit_eV": 1.58, "dimensions_of_bonding": 3, "is_polar": false, "nearest_neighbours_Å": {"Ni–I": 2.59, "K–I": 3.53}, "neighbours": {"K1": "7 I at 3.53 to 3.92 Å and 1 Ni at 3.91 Å [2 more I at 4.38 to 4.39 Å]", "K2": "8 I at 3.53 to 4.31 Å and 1 Ni at 4.25 Å [1 more I at 4.74 Å]", "Ni": "4 I at 2.59 Å [NiI₄ tetrahedron, angles 99 to 126°]", "I1 and I2": "1 Ni at 2.59 Å and 4 K at 3.53 to 3.58 Å", "I3": "1 Ni at 2.59 Å and 3 K (1 at 3.56, 1 at 3.60 and 1 at 3.92 Å)", "I4": "1 Ni at 2.59 Å and 4 K (2 at 3.53, 1 at 3.89 and 1 at 4.31 Å)"}, "lowest_mixture_of_other_formulas": [{"formula": "KI", "space_group": "Fm-3m", "share_of_atoms": 0.571, "formation_energy_eV_per_atom": -1.693, "structure_is_from": "the Materials Project"}, {"formula": "NiI2", "space_group": "R-3m", "share_of_atoms": 0.429, "formation_energy_eV_per_atom": -0.283, "structure_is_from": "the Materials Project"}], "energy_above_that_mixture_meV_per_atom": 50}, "notes_on_the_results": {"notes": ["The crystal's relaxation began in space group P2_1/m with 14 atoms in the primitive cell, and didn't keep that symmetry.", "Another structure of this formula, one built by analogy with a form of K₂CoI₄, in space group P2_1/m, lies 1 meV per atom above the crystal, which counts as a tie, and has nearly the same volume.", "Occupations of the d shells' natural orbitals, out of 1 for each spin, with U = 2.4 eV on Ni: Ni, majority 1.00 × 5 and minority 1.00 × 2, 0.99, 0.23, 0.20.", "The electrons with a U may settle in several states, and this is the lowest that a search found in this cell.", "Its band edges weren't searched for again with spin–orbit coupling, so its gap with that may be too wide."]}, "run_times": {"relaxation_and_ground_state": ["The learned potential PET-OMat, first guess at the structure, which DFT may not use (14 atoms): 13 s on 4 vCPUs (AMD EPYC).", "Our DFT code, r²SCAN+U+rVV10 single point, 13 runs (spin-polarised): from 11 s (28 atoms, 9 k-points, light settings) to 28 s (28 atoms, 8 k-points, light settings) on 16 vCPUs (Intel Xeon), summing to 4.2 min.", "Our DFT code, r²SCAN+U+rVV10 single point, 6 runs (14 atoms, 18 k-points, light settings): from 16 s to 46 s (spin-polarised) on 4 vCPUs (Intel Xeon), summing to 3.1 min.", "Our DFT code, r²SCAN+U+rVV10 search for the lowest filling of the orbitals, 2 runs (14 atoms, spin-polarised, light settings): 5.3 min (6 k-points) and 5.6 min (8 k-points) on 4 vCPUs (Intel Xeon).", "Our DFT code, r²SCAN+U+rVV10 search for the lowest filling of the orbitals (28 atoms, 4 k-points, spin-polarised, light settings): 44 s on 16 vCPUs (Intel Xeon).", "Our DFT code, r²SCAN+U+rVV10 relaxation, 5 runs (spin-polarised): from 33 s (14 atoms, 72 k-points, 2 steps) to 4.0 min (28 atoms, 36 k-points, 8 steps) on 16 vCPUs (Intel Xeon), summing to 8.1 min.", "Our DFT code, r²SCAN+U+rVV10 single point with band energies, 3 runs (28 atoms, spin-polarised): from 37 s (8 k-points, bands at 14 k-points) to 3.9 min (36 k-points, bands at 77 k-points) on 16 vCPUs (Intel Xeon), summing to 7.9 min.", "Our DFT code, r²SCAN+U+rVV10+SOC single point with band energies (28 atoms, 8 k-points, bands at 14 k-points): 5.4 min on 16 vCPUs (Intel Xeon).", "Together these used 8.0 vCPU-hours."]}}